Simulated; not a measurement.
{"formula": "FeGa2S4", "space_group": "P-3m1", "property": "phonon spectrum", "method": {"name": "harmonic phonons by finite displacements in r²SCAN+rVV10", "program": "The DFT code for the forces and phonopy 4.13 for the interpolation, with our own scripts for the force constants and sums"}, "notes": ["The force constants are from frozen waves at 8 distinct wavevectors, on a superlattice that is at least 7 Å across.", "In its magnetic state the force constants repeat in a cell 2 times the primitive one, in which modes are counted.", "The LO–TO splitting is from Born charges and ε∞ found by perturbation theory with PBEsol+U, on the crystal as relaxed in PBEsol+U, with a U of 3.5 eV on Fe, so the longitudinal modes and the highest frequency are less sure than the rest.", "The modes are counted in a larger cell than the crystal's primitive one, and each wave holds several of the crystal's own. So Γ, the zone's boundary and a wave that doubles the cell are here the larger cell's, and no frequency counts as the crystal's value at one of those.", "The dispersion's lines are in the reciprocal axes of the conventional cell, and run from Γ up to the wave that doubles the cell in which modes are counted, so each point also has the modes that are folded onto it. A point with * is interpolated, which is least sure for the lowest branches, and can make a real mode imaginary. At ζ = 0 the longitudinal modes have their shift for that direction. On a superlattice under 10 Å across, a low mode with * can be off by half or more, as one was in our test of HfVGe. The moments make some equivalent directions unlike. Each line is only one of those, and its indices don't say which.", "A negative frequency is an imaginary one.", "Wavevectors q are in the reciprocal axes of the conventional cell.", "The remaining notes are on the crystal's structure and ground state.", "A real form can lie above another if it is made at high pressure or temperature. DFT can also misrank two forms, as r²SCAN puts rutile above anatase, and hcp Co above bcc.", "Without a U, the gap in r²SCAN+rVV10 of a compound with moments on an open d shell can be several times too narrow.", "r²SCAN+rVV10 can choose the wrong magnetic order, or give one to a crystal that really has none."], "caution": "Some of these results are doubtful; see the notes after them.", "values": {"has_imaginary_modes": null, "most_imaginary_frequency_cm-1": null, "most_imaginary_at": null, "highest_frequency_cm-1": null, "dispersion_in_the_larger_cell_cm-1": null, "density_of_states": null, "mean_frequency_cm-1": null, "zero_point_energy_meV_per_atom": null, "vibrational_entropy_J_per_K_mol_atoms": null, "isochoric_heat_capacity_J_per_K_mol_atoms": null}, "structure": {"cell": {"a": 3.638, "c": 12.181}, "sites": [["Fe", "1a", 0, 0, 0], ["Ga", "2d", "1/3", "2/3", 0.2864], ["S", "2d", "1/3", "2/3", 0.1059], ["S", "2d", "1/3", "2/3", 0.6305]], "relaxed_in": "r²SCAN+rVV10", "starting_structure": "a measured one from the Crystallography Open Database"}, "ground_state": {"method": "r²SCAN+rVV10", "program": "dft", "energy_above_hull_meV_per_atom": 27, "magnetic_order": "antiferromagnetic"}, "notes_on_the_results": {"notes": ["Harmonic force constants are symmetric, but those from this crystal's frozen waves depart from that by up to 2 eV/Å², where under 0.01 is usual. So the waves' forces are unsound, perhaps because the electrons didn't keep one state as the atoms moved, and they don't show whether the crystal would distort. None of the spectrum's numbers counts as a value.", "There are imaginary modes at 8 of the 8 wavevectors that were calculated. The lowest calculated mode is 522i cm⁻¹ at q = (1/4, 0, 0). It has 95% of its kinetic energy on S, and moves the atoms mostly perpendicular to c. S moves furthest.", "At Γ the optical modes are at 320i, 42, 44, 59, 60, 80, 86, 99, 103, 106, 122, 122, 155, 155, 173, 175, 190, 195, 236, 238, 248, 267, 273, 286, 287, 287, 289, 291, 298, 299, 302, 305, 316, 339, 341, 390, 406, 415 and 449 cm⁻¹. That is without the field of a longitudinal wave, which raises no mode above the highest.", "On the zone's boundary, where a wave doubles the cell, the lowest mode at each point is 522i cm⁻¹ at q = (1/4, 0, 0), 490i cm⁻¹ at q = (0, 1/4, 1/2), 329i cm⁻¹ at q = (0, 0, 1/2), 305i cm⁻¹ at q = (1/4, 1/4, 0), 288i cm⁻¹ at q = (1/2, 0, 0), 282i cm⁻¹ at q = (1/2, 0, 1/2) and 271i cm⁻¹ at q = (1/4, 1/4, 1/2).", "The sums over the modes don't count as values, since they need every mode to be real. With every imaginary mode, which is 7.1% of all, taken as a real one of the same size, the sums over the zone give a mean frequency of 224 cm⁻¹, a zero-point energy of 41.6 meV per atom, and at 298 K an entropy of 28.5 and a heat capacity of 22.3 J/(K·mol of atoms). The lowest gap in the spectrum runs from 358 to 383 cm⁻¹.", "In a magnet with a gap, an imaginary mode of over half the spectrum's highest frequency may mean that the electrons' calculated state is itself unstable, or nearly so, to another order of charges or orbitals. Its size may then be far off, and it needn't show that the real crystal distorts.", "The forces are those of its calculated antiferromagnetic order at 0 K.", "The remaining notes are on the crystal's structure and ground state.", "The crystal lies 27 meV per atom above another structure of this formula, one from our own calculations in space group P-42m.", "In its magnetic order, a distortion shifts atoms by up to 0.07 Å, which is averaged out in the structure that is given."], "on_the_method": {"known_error": "This calculation's forces are unsound, so the errors that the method had in our tests don't apply to it."}}, "run_times": {"this_property": ["r²SCAN+rVV10 single point, 117 runs (spin-polarised): from 72 s (28 atoms, 96 k-points) to 24 min (56 atoms, 48 k-points) on 16 vCPUs (AMD EPYC), summing to 19 h.", "PBEsol+U single point, 4 runs (28 atoms, 20 k-points, spin-polarised): 43 to 51 s each on 4 vCPUs (AMD EPYC), summing to 3.1 min.", "PBEsol+U single point (28 atoms, 96 k-points, spin-polarised): 57 s on 16 vCPUs (AMD EPYC).", "PBEsol+U search for the lowest filling of the orbitals, 2 runs (28 atoms, 4 k-points, spin-polarised, light settings): 3.9 to 4.0 min each on 4 vCPUs (AMD EPYC).", "PBEsol+U relaxation, 4 runs (28 atoms, spin-polarised): from 21 s (36 k-points, 2 steps) to 77 s (32 k-points, 7 steps) on 16 vCPUs (AMD EPYC), summing to 3.1 min.", "PBEsol+U single point with band energies, 2 runs (28 atoms, 84 k-points, spin-polarised): 47 s (bands at 20 k-points) and 97 s (bands at 91 k-points) on 16 vCPUs (AMD EPYC).", "PBEsol+U DFPT permittivity and Born charges with their ground state (28 atoms, 84 k-points, 224-point k-mesh for the field's response in a reduced basis, spin-polarised): 15 min on 32 vCPUs (AMD EPYC).", "phonopy, phonon spectrum and thermal properties from given force constants (14 atoms): 7 s on 4 vCPUs (Intel Xeon).", "phonopy, phonon density of states from given force constants (14 atoms): 3 s on 4 vCPUs (Intel Xeon).", "phonopy, phonon dispersion from given force constants (14 atoms): 2 s on 4 vCPUs (Intel Xeon).", "Together these used 315 vCPU-hours."]}}